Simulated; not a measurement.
{"material": "amorphous In₂O₃ on GaN", "family": "amorphous insulators on GaN and silicon carbide", "design": {"channel": "GaN", "host": "In", "guest": null, "share": 0.3, "nitrogen": 0}, "what": "one periodic stack of amorphous In₂O₃ and GaN(0001), with two interfaces", "formula": "Ga120In50H18N120O84", "method": "Quenched from the melt with the learned potential PET-MAD, and partly relaxed in r²SCAN with the channel's inner planes held. The barriers use this stack's line-up, HSE06 edges for the channel, and dielectric-dependent PBE0 edges for the vibrating glass. The channel is two mirrored halves, whose backs are capped with hydrogen and face each other across a gap.", "check_against_measurements": {"summary": "Barriers for holes were compared with 18 photoemission values from three groups, mostly of simple oxides on GaN. A change of insulator within one group's values was 0.63 eV off, against 1.03 eV for predicting no change, but among the metal oxides alone it was hardly better than predicting no change. Barriers for electrons failed the same check (1.6 eV off, no better than no change), and oxynitrides, the interface's own dipole and the other properties are unchecked.", "properties": {"barrier for holes": {"bar": "missed, with an error in a change of 0.63 eV, where 0.5 was allowed and predicting no change gives 1.03", "least_change_taken_as_resolved": "0.65 eV"}}, "failed": {"barrier for electrons": "an error in a change of 1.63 eV, against a bar of 0.50 and 1.60 for predicting no change"}}, "known_limit": "Against 12 measured cases on GaN and SiC, ten of this method's conduction edges were within about 0.8 eV, as often high as low. MgO's was about 3 eV too low, and that of an oxide of Al and Ti 1.5 eV too high. So a change in the barrier for electrons between insulators was no better than predicting none.", "caveats": ["By our own rule, a cell is partly crystallised if its cations' strongest Bragg peak is over half a perfect crystal's. Glassy ones have 0.15 to 0.4 of it, and some lie between.", "The hybrid's gaps of these glasses can miss those of real films by about 2 eV either way. Silica's is 9.9 eV against a measured 8.9 (Afanas'ev and Stesmans, 2000), and MgO's barriers on GaN are 2.3 eV for holes and 0.1 for electrons, against a measured 1.2 and 2.8 (Supardan and colleagues, 2019)."], "quench_ps": 13.8, "partly_crystallised": false, "strongest_bragg_peak_of_the_cations": 0.198, "barriers_ev": {"electrons": -2.083, "holes": 1.281}, "r2scan_gap_at_one_k_point_ev": 0.921, "largest_force_left_ev_angstrom": 0.082, "structure_from_learned_potential": {"lattice_angstrom": [[9.567, 5.524, 0.0], [-9.567, 5.524, 0.0], [0.0, 0.0, 47.914]], "sites_fractional": [["Ga", 0.9971, 0.4971, 0.5864], ["Ga", 0.1631, 0.8288, 0.5865], ["Ga", 0.0028, 0.0005, 0.5835], ["Ga", 0.1654, 0.3308, 0.5856], ["Ga", 0.3299, 0.6638, 0.5847], ["Ga", 0.3318, 0.1644, 0.5861], ["Ga", 0.4977, 0.4957, 0.5846], ["Ga", 0.666, 0.8318, 0.5852], ["Ga", 0.4982, 0.9982, 0.5864], ["Ga", 0.6647, 0.3308, 0.5869], ["Ga", 0.8332, 0.6637, 0.5856], ["Ga", 0.8299, 0.1647, 0.5858], ["N", 0.1627, 0.6625, 0.5721], ["N", 0.3305, 0.9968, 0.5727], ["N", 0.1689, 0.1669, 0.5713], ["N", 0.3317, 0.4977, 0.5717], ["N", 0.4991, 0.832, 0.5724], ["N", 0.4992, 0.3297, 0.5723], ["N", 0.666, 0.6643, 0.5721], ["N", 0.8322, 0.9989, 0.5722], ["N", 0.6635, 0.1651, 0.5723], ["N", 0.8307, 0.4961, 0.5726], ["N", 0.9988, 0.83, 0.5717], ["N", 0.9977, 0.3316, 0.5724], ["Ga", 0.1658, 0.6661, 0.5317], ["Ga", 0.3328, 0.9995, 0.5321], ["Ga", 0.1676, 0.1672, 0.5312], ["Ga", 0.3329, 0.4995, 0.5314], ["Ga", 0.5, 0.8336, 0.5317], ["Ga", 0.5, 0.3324, 0.5317], ["Ga", 0.6669, 0.6664, 0.5316], ["Ga", 0.833, 0.0001, 0.5315], ["Ga", 0.6661, 0.1667, 0.5319], ["Ga", 0.8329, 0.4992, 0.5319], ["Ga", 0.0001, 0.8325, 0.5314], ["Ga", 0.9998, 0.3333, 0.5319], ["N", 0.0, 0.5, 0.518], ["N", 0.1667, 0.8333, 0.518], ["N", 0.0, 0.0, 0.518], ["N", 0.1667, 0.3333, 0.518], ["N", 0.3333, 0.6667, 0.518], ["N", 0.3333, 0.1667, 0.518], ["N", 0.5, 0.5, 0.518], ["N", 0.6667, 0.8333, 0.518], ["N", 0.5, 0.0, 0.518], ["N", 0.6667, 0.3333, 0.518], ["N", 0.8333, 0.6667, 0.518], ["N", 0.8333, 0.1667, 0.518], ["Ga", 0.0, 0.5, 0.4772], ["Ga", 0.1667, 0.8333, 0.4772], ["Ga", 0.0, 0.0, 0.4772], ["Ga", 0.1667, 0.3333, 0.4772], ["Ga", 0.3333, 0.6667, 0.4772], ["Ga", 0.3333, 0.1667, 0.4772], ["Ga", 0.5, 0.5, 0.4772], ["Ga", 0.6667, 0.8333, 0.4772], ["Ga", 0.5, 0.0, 0.4772], ["Ga", 0.6667, 0.3333, 0.4772], ["Ga", 0.8333, 0.6667, 0.4772], ["Ga", 0.8333, 0.1667, 0.4772], ["N", 0.1667, 0.6667, 0.4638], ["N", 0.3333, 1.0, 0.4638], ["N", 0.1667, 0.1667, 0.4638], ["N", 0.3333, 0.5, 0.4638], ["N", 0.5, 0.8333, 0.4638], ["N", 0.5, 0.3333, 0.4638], ["N", 0.6667, 0.6667, 0.4638], ["N", 0.8333, 1.0, 0.4638], ["N", 0.6667, 0.1667, 0.4638], ["N", 0.8333, 0.5, 0.4638], ["N", 0.0, 0.8333, 0.4638], ["N", 1.0, 0.3333, 0.4638], ["Ga", 0.1667, 0.6667, 0.423], ["Ga", 0.3333, 1.0, 0.423], ["Ga", 0.1667, 0.1667, 0.423], ["Ga", 0.3333, 0.5, 0.423], ["Ga", 0.5, 0.8333, 0.423], ["Ga", 0.5, 0.3333, 0.423], ["Ga", 0.6667, 0.6667, 0.423], ["Ga", 0.8333, 1.0, 0.423], ["Ga", 0.6667, 0.1667, 0.423], ["Ga", 0.8333, 0.5, 0.423], ["Ga", 0.0, 0.8333, 0.423], ["Ga", 1.0, 0.3333, 0.423], ["N", 0.0, 0.5, 0.4096], ["N", 0.1667, 0.8333, 0.4096], ["N", 0.0, 0.0, 0.4096], ["N", 0.1667, 0.3333, 0.4096], ["N", 0.3333, 0.6667, 0.4096], ["N", 0.3333, 0.1667, 0.4096], ["N", 0.5, 0.5, 0.4096], ["N", 0.6667, 0.8333, 0.4096], ["N", 0.5, 0.0, 0.4096], ["N", 0.6667, 0.3333, 0.4096], ["N", 0.8333, 0.6667, 0.4096], ["N", 0.8333, 0.1667, 0.4096], ["Ga", 0.0, 0.5, 0.3688], ["Ga", 0.1667, 0.8333, 0.3688], ["Ga", 0.0, 0.0, 0.3688], ["Ga", 0.1667, 0.3333, 0.3688], ["Ga", 0.3333, 0.6667, 0.3688], ["Ga", 0.3333, 0.1667, 0.3688], ["Ga", 0.5, 0.5, 0.3688], ["Ga", 0.6667, 0.8333, 0.3688], ["Ga", 0.5, 0.0, 0.3688], ["Ga", 0.6667, 0.3333, 0.3688], ["Ga", 0.8333, 0.6667, 0.3688], ["Ga", 0.8333, 0.1667, 0.3688], ["N", 0.1667, 0.6667, 0.3554], ["N", 0.3333, 1.0, 0.3554], ["N", 0.1667, 0.1667, 0.3554], ["N", 0.3333, 0.5, 0.3554], ["N", 0.5, 0.8333, 0.3554], ["N", 0.5, 0.3333, 0.3554], ["N", 0.6667, 0.6667, 0.3554], ["N", 0.8333, 1.0, 0.3554], ["N", 0.6667, 0.1667, 0.3554], ["N", 0.8333, 0.5, 0.3554], ["N", 0.0, 0.8333, 0.3554], ["N", 1.0, 0.3333, 0.3554], ["H", 0.3333, 1.0, 0.3341], ["H", 0.1667, 0.1667, 0.3341], ["H", 0.3333, 0.5, 0.3341], ["H", 0.5, 0.8333, 0.3341], ["H", 0.6667, 0.6667, 0.3341], ["H", 0.6667, 0.1667, 0.3341], ["H", 0.8333, 0.5, 0.3341], ["H", 0.0, 0.8333, 0.3341], ["H", 1.0, 0.3333, 0.3341], ["Ga", 0.0052, 0.5012, 0.9991], ["Ga", 0.1673, 0.8319, 0.0003], ["Ga", 0.0045, 0.002, 0.0006], ["Ga", 0.1707, 0.3347, 0.9995], ["Ga", 0.3361, 0.6681, 0.9984], ["Ga", 0.338, 0.1654, 0.9996], ["Ga", 0.503, 0.499, 0.9997], ["Ga", 0.6689, 0.8312, 0.0], ["Ga", 0.5037, 0.9972, 0.0013], ["Ga", 0.6715, 0.3303, 0.9998], ["Ga", 0.8362, 0.6664, 0.0001], ["Ga", 0.8376, 0.1661, 0.9999], ["N", 0.1692, 0.6671, 0.0134], ["N", 0.3357, 0.998, 0.0134], ["N", 0.172, 0.1679, 0.0134], ["N", 0.3374, 0.501, 0.0131], ["N", 0.5036, 0.8314, 0.0138], ["N", 0.5041, 0.3322, 0.0129], ["N", 0.6693, 0.6653, 0.0134], ["N", 0.836, 0.9991, 0.0136], ["N", 0.6697, 0.1649, 0.0138], ["N", 0.8369, 0.5002, 0.0132], ["N", 0.0014, 0.833, 0.0135], ["N", 0.0034, 0.3339, 0.0131], ["Ga", 0.1672, 0.6664, 0.0537], ["Ga", 0.3335, 0.9998, 0.054], ["Ga", 0.1677, 0.1672, 0.0538], ["Ga", 0.3339, 0.5004, 0.0536], ["Ga", 0.5002, 0.8323, 0.054], ["Ga", 0.5007, 0.3333, 0.0536], ["Ga", 0.667, 0.6665, 0.0539], ["Ga", 0.8335, 0.9999, 0.054], ["Ga", 0.6673, 0.1666, 0.0541], ["Ga", 0.8341, 0.5001, 0.0537], ["Ga", 0.0001, 0.8332, 0.0541], ["Ga", 0.0006, 0.3336, 0.0537], ["N", 0.0, 0.5, 0.0676], ["N", 0.1667, 0.8333, 0.0676], ["N", 0.0, 0.0, 0.0676], ["N", 0.1667, 0.3333, 0.0676], ["N", 0.3333, 0.6667, 0.0676], ["N", 0.3333, 0.1667, 0.0676], ["N", 0.5, 0.5, 0.0676], ["N", 0.6667, 0.8333, 0.0676], ["N", 0.5, 0.0, 0.0676], ["N", 0.6667, 0.3333, 0.0676], ["N", 0.8333, 0.6667, 0.0676], ["N", 0.8333, 0.1667, 0.0676], ["Ga", 0.0, 0.5, 0.1084], ["Ga", 0.1667, 0.8333, 0.1084], ["Ga", 0.0, 0.0, 0.1084], ["Ga", 0.1667, 0.3333, 0.1084], ["Ga", 0.3333, 0.6667, 0.1084], ["Ga", 0.3333, 0.1667, 0.1084], ["Ga", 0.5, 0.5, 0.1084], ["Ga", 0.6667, 0.8333, 0.1084], ["Ga", 0.5, 0.0, 0.1084], ["Ga", 0.6667, 0.3333, 0.1084], ["Ga", 0.8333, 0.6667, 0.1084], ["Ga", 0.8333, 0.1667, 0.1084], ["N", 0.1667, 0.6667, 0.1218], ["N", 0.3333, 1.0, 0.1218], ["N", 0.1667, 0.1667, 0.1218], ["N", 0.3333, 0.5, 0.1218], ["N", 0.5, 0.8333, 0.1218], ["N", 0.5, 0.3333, 0.1218], ["N", 0.6667, 0.6667, 0.1218], ["N", 0.8333, 1.0, 0.1218], ["N", 0.6667, 0.1667, 0.1218], ["N", 0.8333, 0.5, 0.1218], ["N", 0.0, 0.8333, 0.1218], ["N", 1.0, 0.3333, 0.1218], ["Ga", 0.1667, 0.6667, 0.1626], ["Ga", 0.3333, 1.0, 0.1626], ["Ga", 0.1667, 0.1667, 0.1626], ["Ga", 0.3333, 0.5, 0.1626], ["Ga", 0.5, 0.8333, 0.1626], ["Ga", 0.5, 0.3333, 0.1626], ["Ga", 0.6667, 0.6667, 0.1626], ["Ga", 0.8333, 1.0, 0.1626], ["Ga", 0.6667, 0.1667, 0.1626], ["Ga", 0.8333, 0.5, 0.1626], ["Ga", 0.0, 0.8333, 0.1626], ["Ga", 1.0, 0.3333, 0.1626], ["N", 0.0, 0.5, 0.176], ["N", 0.1667, 0.8333, 0.176], ["N", 0.0, 0.0, 0.176], ["N", 0.1667, 0.3333, 0.176], ["N", 0.3333, 0.6667, 0.176], ["N", 0.3333, 0.1667, 0.176], ["N", 0.5, 0.5, 0.176], ["N", 0.6667, 0.8333, 0.176], ["N", 0.5, 0.0, 0.176], ["N", 0.6667, 0.3333, 0.176], ["N", 0.8333, 0.6667, 0.176], ["N", 0.8333, 0.1667, 0.176], ["Ga", 0.0, 0.5, 0.2168], ["Ga", 0.1667, 0.8333, 0.2168], ["Ga", 0.0, 0.0, 0.2168], ["Ga", 0.1667, 0.3333, 0.2168], ["Ga", 0.3333, 0.6667, 0.2168], ["Ga", 0.3333, 0.1667, 0.2168], ["Ga", 0.5, 0.5, 0.2168], ["Ga", 0.6667, 0.8333, 0.2168], ["Ga", 0.5, 0.0, 0.2168], ["Ga", 0.6667, 0.3333, 0.2168], ["Ga", 0.8333, 0.6667, 0.2168], ["Ga", 0.8333, 0.1667, 0.2168], ["N", 0.1667, 0.6667, 0.2302], ["N", 0.3333, 1.0, 0.2302], ["N", 0.1667, 0.1667, 0.2302], ["N", 0.3333, 0.5, 0.2302], ["N", 0.5, 0.8333, 0.2302], ["N", 0.5, 0.3333, 0.2302], ["N", 0.6667, 0.6667, 0.2302], ["N", 0.8333, 1.0, 0.2302], ["N", 0.6667, 0.1667, 0.2302], ["N", 0.8333, 0.5, 0.2302], ["N", 0.0, 0.8333, 0.2302], ["N", 1.0, 0.3333, 0.2302], ["H", 0.3333, 1.0, 0.2515], ["H", 0.1667, 0.1667, 0.2515], ["H", 0.3333, 0.5, 0.2515], ["H", 0.5, 0.8333, 0.2515], ["H", 0.6667, 0.6667, 0.2515], ["H", 0.6667, 0.1667, 0.2515], ["H", 0.8333, 0.5, 0.2515], ["H", 0.0, 0.8333, 0.2515], ["H", 1.0, 0.3333, 0.2515], ["In", 0.9879, 0.3132, 0.6472], ["O", 0.9562, 0.1266, 0.8605], ["In", 0.6511, 0.1276, 0.8172], ["O", 0.698, 0.3876, 0.7357], ["In", 0.5431, 0.2166, 0.8858], ["In", 0.8507, 0.844, 0.6414], ["O", 0.4973, 0.0055, 0.6247], ["O", 0.8158, 0.1699, 0.6238], ["O", 0.6668, 0.1573, 0.9137], ["O", 0.9895, 0.4968, 0.7507], ["O", 0.6632, 0.5234, 0.6724], ["O", 0.7846, 0.966, 0.9081], ["O", 0.6686, 0.5105, 0.783], ["In", 0.4597, 0.8315, 0.6998], ["O", 0.3314, 0.166, 0.6251], ["O", 0.9639, 0.0678, 0.7752], ["In", 0.8542, 0.8563, 0.9399], ["O", 0.9237, 0.253, 0.72], ["O", 0.7302, 0.9869, 0.828], ["In", 0.4993, 0.3448, 0.6512], ["O", 0.1331, 0.3717, 0.779], ["In", 0.3304, 0.1433, 0.8236], ["O", 0.7043, 0.1344, 0.7547], ["In", 0.793, 0.1388, 0.8819], ["O", 0.8152, 0.329, 0.6748], ["In", 0.6135, 0.9238, 0.7635], ["O", 0.0008, 0.6291, 0.6815], ["O", 0.9768, 0.139, 0.6691], ["In", 0.1875, 0.1722, 0.9404], ["O", 0.5128, 0.5, 0.9609], ["O", 0.0149, 0.0101, 0.9623], ["O", 0.6803, 0.8358, 0.9613], ["In", 0.2078, 0.5876, 0.7653], ["O", 0.338, 0.6729, 0.961], ["O", 0.6074, 0.4456, 0.8984], ["O", 0.3572, 0.0586, 0.9024], ["O", 0.1618, 0.8367, 0.9615], ["O", 0.7578, 0.7515, 0.8634], ["O", 0.505, 0.681, 0.6841], ["O", 0.2294, 0.2402, 0.7284], ["O", 0.5095, 0.5398, 0.7309], ["O", 0.3106, 0.8254, 0.6745], ["O", 0.8431, 0.6677, 0.6241], ["In", 0.1861, 0.2041, 0.7704], ["In", 0.8107, 0.6049, 0.8822], ["O", 0.364, 0.9955, 0.8424], ["O", 0.4496, 0.7721, 0.8503], ["In", 0.3071, 0.1285, 0.7064], ["O", 0.4574, 0.1337, 0.7347], ["O", 0.6673, 0.8206, 0.6242], ["In", 0.6682, 0.997, 0.9403], ["O", 0.3394, 0.1497, 0.961], ["In", 0.3149, 0.4379, 0.7079], ["In", 0.0341, 0.6723, 0.9355], ["In", 0.6557, 0.1526, 0.6501], ["O", 0.8349, 0.1628, 0.9617], ["In", 0.5273, 0.2968, 0.7647], ["In", 0.3422, 0.9778, 0.9414], ["O", 0.503, 0.9853, 0.9627], ["In", 0.4894, 0.6522, 0.642], ["O", 0.487, 0.1655, 0.674], ["In", 0.3464, 0.8142, 0.8198], ["O", 0.1752, 0.2098, 0.8192], ["O", 0.9651, 0.3107, 0.9021], ["O", 0.43, 0.6254, 0.9018], ["O", 0.6476, 0.0327, 0.6897], ["In", 0.3145, 0.9377, 0.7599], ["In", 0.6721, 0.4844, 0.9414], ["In", 0.2859, 0.6521, 0.8784], ["In", 0.6776, 0.6622, 0.7044], ["O", 0.99, 0.4955, 0.6256], ["O", 0.8325, 0.5509, 0.8416], ["In", 0.6269, 0.7733, 0.8352], ["O", 0.9394, 0.7435, 0.7857], ["O", 0.7407, 0.8912, 0.7319], ["In", 0.324, 0.9862, 0.6476], ["In", 0.171, 0.6546, 0.6494], ["O", 0.6689, 0.7875, 0.7858], ["In", 0.8475, 0.5633, 0.7587], ["O", 0.1709, 0.8167, 0.6244], ["O", 0.8586, 0.5078, 0.9152], ["O", 0.2317, 0.5539, 0.7236], ["O", 0.4928, 0.9641, 0.7925], ["O", 0.1667, 0.705, 0.8473], ["In", 0.9185, 0.2744, 0.7638], ["In", 0.827, 0.5095, 0.6522], ["In", 0.6694, 0.2084, 0.7155], ["O", 0.5555, 0.2468, 0.8058], ["In", 0.0217, 0.4657, 0.7062], ["O", 0.3925, 0.3683, 0.7832], ["O", 0.1992, 0.7531, 0.7865], ["In", 0.156, 0.1602, 0.6488], ["O", 0.8581, 0.7155, 0.7307], ["O", 0.2413, 0.4494, 0.8593], ["O", 0.0095, 0.5045, 0.9608], ["O", 0.3272, 0.3095, 0.6765], ["O", 0.1434, 0.4726, 0.6718], ["O", 0.1759, 0.9303, 0.7286], ["In", 0.4453, 0.4699, 0.8783], ["In", 0.9311, 0.9349, 0.8781], ["In", 0.848, 0.0487, 0.7022], ["O", 0.4875, 0.4866, 0.6229], ["O", 0.0629, 0.898, 0.8497], ["O", 0.4553, 0.2981, 0.855], ["O", 0.5139, 0.5464, 0.8339], ["O", 0.4227, 0.8355, 0.7413], ["O", 0.147, 0.3108, 0.6231], ["In", 0.1188, 0.2756, 0.8867], ["O", 0.6802, 0.2046, 0.8577], ["In", 0.2175, 0.8993, 0.8751], ["O", 0.302, 0.3491, 0.9112], ["In", 0.3532, 0.5215, 0.9409], ["In", 0.9463, 0.125, 0.8176], ["In", 0.0146, 0.7246, 0.8234], ["In", 0.8606, 0.332, 0.9372], ["In", 0.0297, 0.8168, 0.6991], ["O", 0.8542, 0.8426, 0.6839], ["O", 0.0973, 0.0848, 0.9021], ["O", 0.8381, 0.6713, 0.9606], ["O", 0.8638, 0.252, 0.8056], ["In", 0.2856, 0.4334, 0.8168], ["O", 0.328, 0.658, 0.623], ["O", 0.6878, 0.3314, 0.9615], ["In", 0.6305, 0.4421, 0.8256], ["O", 0.2095, 0.7556, 0.9056], ["O", 0.9377, 0.7839, 0.908], ["O", 0.1877, 0.3381, 0.9614], ["In", 0.5232, 0.5821, 0.7733], ["O", 0.2777, 0.08, 0.7821], ["O", 0.0154, 0.9979, 0.6213], ["O", 0.6622, 0.3359, 0.6262], ["O", 0.1697, 0.0012, 0.6734], ["In", 0.8662, 0.8572, 0.7639], ["O", 0.3712, 0.6234, 0.7935]]}, "structure_after_r2scan": {"lattice_angstrom": [[9.567, 5.524, 0.0], [-9.567, 5.524, 0.0], [0.0, 0.0, 47.914]], "sites_fractional": [["Ga", 0.9959, 0.498, 0.5864], ["Ga", 0.1623, 0.8301, 0.5862], ["Ga", 0.0023, 0.0015, 0.5834], ["Ga", 0.165, 0.332, 0.5856], ["Ga", 0.3286, 0.665, 0.5843], ["Ga", 0.3314, 0.1659, 0.5861], ["Ga", 0.4976, 0.4971, 0.5845], ["Ga", 0.6648, 0.833, 0.5848], ["Ga", 0.4967, 0.999, 0.5861], ["Ga", 0.6645, 0.3321, 0.5871], ["Ga", 0.8321, 0.6647, 0.5858], ["Ga", 0.8299, 0.1661, 0.5855], ["N", 0.1613, 0.6634, 0.5722], ["N", 0.3296, 0.9983, 0.5728], ["N", 0.1687, 0.1683, 0.5715], ["N", 0.3313, 0.4988, 0.5719], ["N", 0.498, 0.8332, 0.5723], ["N", 0.4991, 0.3309, 0.5726], ["N", 0.6654, 0.6656, 0.5722], ["N", 0.8318, 0.0001, 0.5722], ["N", 0.6631, 0.1662, 0.5725], ["N", 0.83, 0.4972, 0.5728], ["N", 0.9977, 0.8309, 0.5718], ["N", 0.9978, 0.3332, 0.5725], ["Ga", 0.1655, 0.6662, 0.5315], ["Ga", 0.3327, 0.9998, 0.5319], ["Ga", 0.1677, 0.1675, 0.5311], ["Ga", 0.3329, 0.4996, 0.5313], ["Ga", 0.4999, 0.8338, 0.5315], ["Ga", 0.5001, 0.3326, 0.5317], ["Ga", 0.6669, 0.6666, 0.5314], ["Ga", 0.833, 0.0003, 0.5313], ["Ga", 0.666, 0.1669, 0.5318], ["Ga", 0.8329, 0.4994, 0.5318], ["Ga", 0.9999, 0.8325, 0.5314], ["Ga", 0.9999, 0.3337, 0.5317], ["N", 0.0, 0.5, 0.518], ["N", 0.1667, 0.8333, 0.518], ["N", 0.0, 0.0, 0.518], ["N", 0.1667, 0.3333, 0.518], ["N", 0.3333, 0.6667, 0.518], ["N", 0.3333, 0.1667, 0.518], ["N", 0.5, 0.5, 0.518], ["N", 0.6667, 0.8333, 0.518], ["N", 0.5, 0.0, 0.518], ["N", 0.6667, 0.3333, 0.518], ["N", 0.8333, 0.6667, 0.518], ["N", 0.8333, 0.1667, 0.518], ["Ga", 0.0, 0.5, 0.4772], ["Ga", 0.1667, 0.8333, 0.4772], ["Ga", 0.0, 0.0, 0.4772], ["Ga", 0.1667, 0.3333, 0.4772], ["Ga", 0.3333, 0.6667, 0.4772], ["Ga", 0.3333, 0.1667, 0.4772], ["Ga", 0.5, 0.5, 0.4772], ["Ga", 0.6667, 0.8333, 0.4772], ["Ga", 0.5, 0.0, 0.4772], ["Ga", 0.6667, 0.3333, 0.4772], ["Ga", 0.8333, 0.6667, 0.4772], ["Ga", 0.8333, 0.1667, 0.4772], ["N", 0.1667, 0.6667, 0.4638], ["N", 0.3333, 1.0, 0.4638], ["N", 0.1667, 0.1667, 0.4638], ["N", 0.3333, 0.5, 0.4638], ["N", 0.5, 0.8333, 0.4638], ["N", 0.5, 0.3333, 0.4638], ["N", 0.6667, 0.6667, 0.4638], ["N", 0.8333, 1.0, 0.4638], ["N", 0.6667, 0.1667, 0.4638], ["N", 0.8333, 0.5, 0.4638], ["N", 0.0, 0.8333, 0.4638], ["N", 1.0, 0.3333, 0.4638], ["Ga", 0.1667, 0.6667, 0.423], ["Ga", 0.3333, 1.0, 0.423], ["Ga", 0.1667, 0.1667, 0.423], ["Ga", 0.3333, 0.5, 0.423], ["Ga", 0.5, 0.8333, 0.423], ["Ga", 0.5, 0.3333, 0.423], ["Ga", 0.6667, 0.6667, 0.423], ["Ga", 0.8333, 1.0, 0.423], ["Ga", 0.6667, 0.1667, 0.423], ["Ga", 0.8333, 0.5, 0.423], ["Ga", 0.0, 0.8333, 0.423], ["Ga", 1.0, 0.3333, 0.423], ["N", 0.0, 0.5, 0.4096], ["N", 0.1667, 0.8333, 0.4096], ["N", 0.0, 0.0, 0.4096], ["N", 0.1667, 0.3333, 0.4096], ["N", 0.3333, 0.6667, 0.4096], ["N", 0.3333, 0.1667, 0.4096], ["N", 0.5, 0.5, 0.4096], ["N", 0.6667, 0.8333, 0.4096], ["N", 0.5, 0.0, 0.4096], ["N", 0.6667, 0.3333, 0.4096], ["N", 0.8333, 0.6667, 0.4096], ["N", 0.8333, 0.1667, 0.4096], ["Ga", 0.0, 0.5, 0.3688], ["Ga", 0.1667, 0.8333, 0.3688], ["Ga", 0.0, 0.0, 0.3688], ["Ga", 0.1667, 0.3333, 0.3688], ["Ga", 0.3333, 0.6667, 0.3688], ["Ga", 0.3333, 0.1667, 0.3688], ["Ga", 0.5, 0.5, 0.3688], ["Ga", 0.6667, 0.8333, 0.3688], ["Ga", 0.5, 0.0, 0.3688], ["Ga", 0.6667, 0.3333, 0.3688], ["Ga", 0.8333, 0.6667, 0.3688], ["Ga", 0.8333, 0.1667, 0.3688], ["N", 0.1667, 0.6667, 0.3554], ["N", 0.3333, 1.0, 0.3554], ["N", 0.1667, 0.1667, 0.3554], ["N", 0.3333, 0.5, 0.3554], ["N", 0.5, 0.8333, 0.3554], ["N", 0.5, 0.3333, 0.3554], ["N", 0.6667, 0.6667, 0.3554], ["N", 0.8333, 1.0, 0.3554], ["N", 0.6667, 0.1667, 0.3554], ["N", 0.8333, 0.5, 0.3554], ["N", 0.0, 0.8333, 0.3554], ["N", 1.0, 0.3333, 0.3554], ["H", 0.3333, 1.0, 0.3341], ["H", 0.1667, 0.1667, 0.3341], ["H", 0.3333, 0.5, 0.3341], ["H", 0.5, 0.8333, 0.3341], ["H", 0.6667, 0.6667, 0.3341], ["H", 0.6667, 0.1667, 0.3341], ["H", 0.8333, 0.5, 0.3341], ["H", 0.0, 0.8333, 0.3341], ["H", 1.0, 0.3333, 0.3341], ["Ga", 0.0046, 0.5028, 0.999], ["Ga", 0.1672, 0.8335, 0.0002], ["Ga", 0.004, 0.0035, 0.0009], ["Ga", 0.1703, 0.337, 0.0], ["Ga", 0.3355, 0.6699, 0.9987], ["Ga", 0.3373, 0.1674, 0.9998], ["Ga", 0.5024, 0.5012, 0.0], ["Ga", 0.6686, 0.8333, 0.0002], ["Ga", 0.5031, 0.999, 0.0013], ["Ga", 0.6708, 0.332, 0.9998], ["Ga", 0.8362, 0.6684, 0.0003], ["Ga", 0.837, 0.1677, 0.9999], ["N", 0.1685, 0.6686, 0.0133], ["N", 0.3353, 0.9998, 0.0132], ["N", 0.1716, 0.1697, 0.0134], ["N", 0.3374, 0.5033, 0.0133], ["N", 0.5033, 0.8333, 0.0137], ["N", 0.5037, 0.3341, 0.0128], ["N", 0.6694, 0.6674, 0.0133], ["N", 0.8357, 0.001, 0.0136], ["N", 0.6694, 0.1667, 0.0137], ["N", 0.8365, 0.5017, 0.0131], ["N", 0.0017, 0.8348, 0.0135], ["N", 0.0026, 0.3356, 0.013], ["Ga", 0.1669, 0.6666, 0.0538], ["Ga", 0.3334, 0.9999, 0.0541], ["Ga", 0.1675, 0.1675, 0.054], ["Ga", 0.334, 0.5008, 0.0538], ["Ga", 0.5002, 0.8327, 0.0541], ["Ga", 0.5006, 0.3336, 0.0538], ["Ga", 0.667, 0.6668, 0.0541], ["Ga", 0.8334, 0.0002, 0.0541], ["Ga", 0.6672, 0.1669, 0.0542], ["Ga", 0.8341, 0.5003, 0.0538], ["Ga", 0.0001, 0.8333, 0.0542], ["Ga", 0.0004, 0.3339, 0.0538], ["N", 0.0, 0.5, 0.0676], ["N", 0.1667, 0.8333, 0.0676], ["N", 0.0, 0.0, 0.0676], ["N", 0.1667, 0.3333, 0.0676], ["N", 0.3333, 0.6667, 0.0676], ["N", 0.3333, 0.1667, 0.0676], ["N", 0.5, 0.5, 0.0676], ["N", 0.6667, 0.8333, 0.0676], ["N", 0.5, 0.0, 0.0676], ["N", 0.6667, 0.3333, 0.0676], ["N", 0.8333, 0.6667, 0.0676], ["N", 0.8333, 0.1667, 0.0676], ["Ga", 0.0, 0.5, 0.1084], ["Ga", 0.1667, 0.8333, 0.1084], ["Ga", 0.0, 0.0, 0.1084], ["Ga", 0.1667, 0.3333, 0.1084], ["Ga", 0.3333, 0.6667, 0.1084], ["Ga", 0.3333, 0.1667, 0.1084], ["Ga", 0.5, 0.5, 0.1084], ["Ga", 0.6667, 0.8333, 0.1084], ["Ga", 0.5, 0.0, 0.1084], ["Ga", 0.6667, 0.3333, 0.1084], ["Ga", 0.8333, 0.6667, 0.1084], ["Ga", 0.8333, 0.1667, 0.1084], ["N", 0.1667, 0.6667, 0.1218], ["N", 0.3333, 1.0, 0.1218], ["N", 0.1667, 0.1667, 0.1218], ["N", 0.3333, 0.5, 0.1218], ["N", 0.5, 0.8333, 0.1218], ["N", 0.5, 0.3333, 0.1218], ["N", 0.6667, 0.6667, 0.1218], ["N", 0.8333, 1.0, 0.1218], ["N", 0.6667, 0.1667, 0.1218], ["N", 0.8333, 0.5, 0.1218], ["N", 0.0, 0.8333, 0.1218], ["N", 1.0, 0.3333, 0.1218], ["Ga", 0.1667, 0.6667, 0.1626], ["Ga", 0.3333, 1.0, 0.1626], ["Ga", 0.1667, 0.1667, 0.1626], ["Ga", 0.3333, 0.5, 0.1626], ["Ga", 0.5, 0.8333, 0.1626], ["Ga", 0.5, 0.3333, 0.1626], ["Ga", 0.6667, 0.6667, 0.1626], ["Ga", 0.8333, 1.0, 0.1626], ["Ga", 0.6667, 0.1667, 0.1626], ["Ga", 0.8333, 0.5, 0.1626], ["Ga", 0.0, 0.8333, 0.1626], ["Ga", 1.0, 0.3333, 0.1626], ["N", 0.0, 0.5, 0.176], ["N", 0.1667, 0.8333, 0.176], ["N", 0.0, 0.0, 0.176], ["N", 0.1667, 0.3333, 0.176], ["N", 0.3333, 0.6667, 0.176], ["N", 0.3333, 0.1667, 0.176], ["N", 0.5, 0.5, 0.176], ["N", 0.6667, 0.8333, 0.176], ["N", 0.5, 0.0, 0.176], ["N", 0.6667, 0.3333, 0.176], ["N", 0.8333, 0.6667, 0.176], ["N", 0.8333, 0.1667, 0.176], ["Ga", 0.0, 0.5, 0.2168], ["Ga", 0.1667, 0.8333, 0.2168], ["Ga", 0.0, 0.0, 0.2168], ["Ga", 0.1667, 0.3333, 0.2168], ["Ga", 0.3333, 0.6667, 0.2168], ["Ga", 0.3333, 0.1667, 0.2168], ["Ga", 0.5, 0.5, 0.2168], ["Ga", 0.6667, 0.8333, 0.2168], ["Ga", 0.5, 0.0, 0.2168], ["Ga", 0.6667, 0.3333, 0.2168], ["Ga", 0.8333, 0.6667, 0.2168], ["Ga", 0.8333, 0.1667, 0.2168], ["N", 0.1667, 0.6667, 0.2302], ["N", 0.3333, 1.0, 0.2302], ["N", 0.1667, 0.1667, 0.2302], ["N", 0.3333, 0.5, 0.2302], ["N", 0.5, 0.8333, 0.2302], ["N", 0.5, 0.3333, 0.2302], ["N", 0.6667, 0.6667, 0.2302], ["N", 0.8333, 1.0, 0.2302], ["N", 0.6667, 0.1667, 0.2302], ["N", 0.8333, 0.5, 0.2302], ["N", 0.0, 0.8333, 0.2302], ["N", 1.0, 0.3333, 0.2302], ["H", 0.3333, 1.0, 0.2515], ["H", 0.1667, 0.1667, 0.2515], ["H", 0.3333, 0.5, 0.2515], ["H", 0.5, 0.8333, 0.2515], ["H", 0.6667, 0.6667, 0.2515], ["H", 0.6667, 0.1667, 0.2515], ["H", 0.8333, 0.5, 0.2515], ["H", 0.0, 0.8333, 0.2515], ["H", 1.0, 0.3333, 0.2515], ["In", 0.9909, 0.3173, 0.6474], ["O", 0.9594, 0.1355, 0.8599], ["In", 0.6323, 0.1311, 0.8192], ["O", 0.6836, 0.3845, 0.7379], ["In", 0.5429, 0.2277, 0.8863], ["In", 0.8469, 0.8484, 0.6411], ["O", 0.4938, 0.0082, 0.6245], ["O", 0.8195, 0.1753, 0.6237], ["O", 0.6607, 0.1569, 0.9128], ["O", 0.983, 0.5042, 0.7501], ["O", 0.6582, 0.513, 0.6748], ["O", 0.7807, 0.9672, 0.9073], ["O", 0.6611, 0.523, 0.7833], ["In", 0.458, 0.8343, 0.6985], ["O", 0.3308, 0.1693, 0.6256], ["O", 0.9609, 0.0728, 0.7757], ["In", 0.8522, 0.8607, 0.9398], ["O", 0.9919, 0.2783, 0.7221], ["O", 0.7219, 0.0022, 0.8347], ["In", 0.4955, 0.3469, 0.6511], ["O", 0.1253, 0.3853, 0.7814], ["In", 0.3242, 0.1513, 0.8235], ["O", 0.7272, 0.1367, 0.7413], ["In", 0.7845, 0.1367, 0.8801], ["O", 0.8154, 0.33, 0.6776], ["In", 0.617, 0.9395, 0.7606], ["O", 0.9997, 0.6319, 0.6816], ["O", 0.9684, 0.1383, 0.67], ["In", 0.1836, 0.177, 0.9409], ["O", 0.5111, 0.5049, 0.9609], ["O", 0.0131, 0.0129, 0.9624], ["O", 0.6795, 0.8406, 0.9613], ["In", 0.2036, 0.5966, 0.7647], ["O", 0.3349, 0.6762, 0.9612], ["O", 0.6035, 0.4531, 0.8985], ["O", 0.3579, 0.0616, 0.9016], ["O", 0.162, 0.8392, 0.9612], ["O", 0.7635, 0.7614, 0.8618], ["O", 0.4956, 0.6758, 0.6836], ["O", 0.2718, 0.2739, 0.7323], ["O", 0.5109, 0.561, 0.7318], ["O", 0.3045, 0.8295, 0.6748], ["O", 0.8369, 0.6683, 0.6244], ["In", 0.1803, 0.2184, 0.7711], ["In", 0.8071, 0.6098, 0.882], ["O", 0.3701, 0.0053, 0.8401], ["O", 0.4445, 0.7818, 0.8502], ["In", 0.2971, 0.1365, 0.7065], ["O", 0.4479, 0.1354, 0.734], ["O", 0.6633, 0.8245, 0.624], ["In", 0.6659, 0.0002, 0.94], ["O", 0.3365, 0.1533, 0.9609], ["In", 0.3177, 0.4534, 0.7073], ["In", 0.0303, 0.6762, 0.9354], ["In", 0.6569, 0.1525, 0.6489], ["O", 0.8312, 0.1659, 0.9615], ["In", 0.5044, 0.3026, 0.7642], ["In", 0.3414, 0.9842, 0.9413], ["O", 0.5016, 0.9896, 0.9625], ["In", 0.4852, 0.655, 0.6412], ["O", 0.491, 0.1733, 0.6748], ["In", 0.3466, 0.8184, 0.8173], ["O", 0.168, 0.2158, 0.8188], ["O", 0.9549, 0.3097, 0.9016], ["O", 0.4271, 0.6316, 0.9017], ["O", 0.6413, 0.0332, 0.687], ["In", 0.3093, 0.9475, 0.7583], ["In", 0.6709, 0.4908, 0.9417], ["In", 0.2826, 0.6573, 0.8779], ["In", 0.6766, 0.6676, 0.7041], ["O", 0.9866, 0.4965, 0.6261], ["O", 0.8282, 0.5558, 0.8415], ["In", 0.6242, 0.7843, 0.8363], ["O", 0.9329, 0.748, 0.7861], ["O", 0.7425, 0.8956, 0.7307], ["In", 0.3215, 0.9893, 0.6474], ["In", 0.168, 0.6587, 0.649], ["O", 0.6705, 0.808, 0.7867], ["In", 0.8362, 0.5646, 0.759], ["O", 0.1675, 0.8203, 0.6244], ["O", 0.8537, 0.5115, 0.915], ["O", 0.2362, 0.5717, 0.7234], ["O", 0.5001, 0.9768, 0.7905], ["O", 0.1656, 0.7141, 0.8454], ["In", 0.9167, 0.2859, 0.7618], ["In", 0.8244, 0.512, 0.6525], ["In", 0.6408, 0.2186, 0.7109], ["O", 0.5495, 0.2581, 0.8052], ["In", 0.0242, 0.4727, 0.7059], ["O", 0.3873, 0.3875, 0.7856], ["O", 0.1996, 0.7667, 0.7844], ["In", 0.1505, 0.1608, 0.649], ["O", 0.8548, 0.7174, 0.731], ["O", 0.2343, 0.4558, 0.8596], ["O", 0.0046, 0.507, 0.9604], ["O", 0.3215, 0.3118, 0.6772], ["O", 0.1475, 0.4796, 0.6717], ["O", 0.1591, 0.9427, 0.7296], ["In", 0.4396, 0.4746, 0.8784], ["In", 0.9329, 0.9429, 0.8781], ["In", 0.8424, 0.0802, 0.7053], ["O", 0.4896, 0.4908, 0.6231], ["O", 0.0687, 0.9116, 0.8494], ["O", 0.4482, 0.3034, 0.8552], ["O", 0.5108, 0.5575, 0.8352], ["O", 0.4236, 0.8499, 0.7398], ["O", 0.1499, 0.3154, 0.6235], ["In", 0.1131, 0.2813, 0.8872], ["O", 0.6836, 0.2263, 0.8578], ["In", 0.2237, 0.9059, 0.8735], ["O", 0.2976, 0.3547, 0.9111], ["In", 0.3512, 0.5264, 0.941], ["In", 0.935, 0.1297, 0.8173], ["In", 0.0082, 0.7324, 0.8237], ["In", 0.8544, 0.334, 0.9369], ["In", 0.0255, 0.8195, 0.6988], ["O", 0.8513, 0.8306, 0.6827], ["O", 0.0943, 0.0912, 0.9027], ["O", 0.8383, 0.6764, 0.9607], ["O", 0.8365, 0.2356, 0.8014], ["In", 0.2795, 0.4435, 0.8173], ["O", 0.3241, 0.6617, 0.6228], ["O", 0.684, 0.3347, 0.9613], ["In", 0.6246, 0.4513, 0.8253], ["O", 0.2024, 0.7569, 0.9042], ["O", 0.9343, 0.7881, 0.9077], ["O", 0.1874, 0.3433, 0.9619], ["In", 0.5223, 0.6003, 0.7741], ["O", 0.2857, 0.1012, 0.7808], ["O", 0.0132, 0.0017, 0.6214], ["O", 0.6622, 0.3367, 0.6268], ["O", 0.1692, 0.0056, 0.6736], ["In", 0.8653, 0.8635, 0.7629], ["O", 0.3663, 0.6383, 0.7943]]}, "definitions": "The barrier for holes is the channel's valence edge less the insulator's, and that for electrons is the insulator's conduction edge less the channel's. By our own rule, the glass's valence edge passes over one filled level for every 20 anions, which in oxides usually puts it 0.2 to 0.7 eV under the highest, and with nitrogen can put it further. Its conduction edge passes over up to as many empty levels that are spread over fewer than ten atoms.", "run_times": ["r²SCAN and HSE06 on the channel's crystal (4 atoms): 11 s on 16 vCPUs (Intel Xeon).", "melt, quench and vibrations of the glass with PET-MAD, 6 runs (115 atoms): 1,498 to 3,510 s each on 4 vCPUs (AMD EPYC, Intel Xeon).", "r²SCAN relaxation of the glass in the DFT code, 6 runs (115 atoms): 99 to 531 s each on 16 vCPUs (AMD EPYC, Intel Xeon).", "levels of the glass in the DFT code, once with HSE06 and twice with dielectric-dependent PBE0, 6 runs (115 atoms): 359 to 813 s each on 16 vCPUs (AMD EPYC, Intel Xeon).", "melt and quench of the insulator on the channel with PET-MAD, 10 runs (302 atoms): 942 to 2,006 s each on 16 vCPUs (AMD EPYC, Intel Xeon).", "r²SCAN relaxation of the stack in the DFT code, 10 runs (392 atoms): 394 to 860 s each on 16 vCPUs (AMD EPYC, Intel Xeon)."]}